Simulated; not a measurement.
{"formula": "Ag7O8(NO3)", "space_group": "Fmm2", "property": "optical response and colour of a metal", "method": {"name": "r²SCAN", "program": "dft", "known_error": "In our tests on 21 metals, its reflectance near 633 nm missed the measured one by 4 percentage points in the median, but by 19 to 28 in copper, TiN and AuAl₂, and in an earlier test by 38 in VN."}, "notes": ["The spectrum is that of independent particles, without local fields or spin–orbit coupling. The free electrons' damping isn't calculated, but taken as 0.1 eV. The transitions between bands are smeared by 0.1 eV, and their lifetimes, which would smooth peaks and dips, are left out.", "A reflectance is a flat surface's at normal incidence, and the colour is that of its mirror reflection in daylight. They and ε are means over polarisations. The film is free-standing and has that mean ε, and the sunlight is AM1.5G. The sphere is far smaller than the wavelength, and a value for a range is a mean over photon energy. The dip is the lowest clear local minimum from 390 to 750 nm, and its place is only rough.", "r²SCAN puts the filled d bands of Ag too high, so any transitions from them begin too low, in a true metal by some tenths of an eV.", "The lowest plasmon is taken as the first energy at which ε₁ rises through zero with an ε₂ under 2, or under 5 if that zero is sharp. The strongest peak of energy loss can lie far higher."], "caution": "The crystal's structure or ground state is in some doubt; see the notes after the results.", "values": {"unscreened_plasma_energy_of_free_electrons_eV": 2.28, "least_unscreened_plasma_energy_over_polarisations_eV": 2.1, "polarisation_of_plasmon_and_onset": "along b", "lowest_plasmon_eV": 4.84, "interband_onset_eV": null, "width_of_clear_window_above_plasmon_eV": 0.0, "reflectance_percent": {"450 nm": 42, "550 nm": 42, "633 nm": 33, "650 nm": 30}, "permittivity_at_633_nm": {"ε1": 7.6, "ε2": 8.1}, "dip_in_reflectance": {"wavelength_nm": 700, "reflectance_percent": 26}, "interband_ε2": {"0.5 eV": 9.4, "0.75 eV": 5.6, "1 eV": 14, "1.25 eV": 9.0, "1.5 eV": 8.3, "2 eV": 9.1, "3 eV": 4.9, "5 eV": 1.5}, "colour_CIELAB": {"L*": 70, "a*": -7, "b*": -1, "C*": 8}, "sunlight_absorbed_by_an_opaque_piece_percent": 62, "daylight_through_a_10_nm_film_percent": 37, "width_of_hyperbolic_range_eV": 0.0, "absorption_of_a_small_sphere_in_water_um2_per_um3": {"400 to 700 nm": 25, "700 to 1350 nm": 10}, "mean_interband_ε2_from_800_to_2500_nm": 9.2}, "structure": {"cell": {"a": 9.628, "b": 9.976, "c": 10.059}, "sites": [["Ag", "4a", 0, 0, 0], ["Ag", "8b", 0.25, 0.25, 0.0017], ["Ag", "8c", 0, 0.2469, 0.7479], ["Ag", "8d", 0.2467, 0, 0.2533], ["N", "4a", 0, 0, 0.5207], ["O", "4a", 0, 0, 0.6455], ["O", "8c", 0, 0.1091, 0.4599], ["O", "16e", 0.1427, 0.139, 0.1399], ["O", "16e", 0.145, 0.1391, 0.8628]], "relaxed_in": "r²SCAN", "starting_structure": "a calculated one from the Materials Project"}, "ground_state": {"method": "r²SCAN", "program": "dft", "energy_above_hull_meV_per_atom": 2, "magnetic_order": "none"}, "notes_on_the_results": {"notes": ["The free electrons' plasma energy is 2.28 eV (2.1 along a, 2.4 along b and 2.4 along c). The plasmon is given for light polarised along b, where the crystal conducts best. That polarisation's ε₁ first rises through zero at 0.75 eV, but with an ε₂ of 7.7 that is too damped to count as a plasmon. The lowest zero that is sharp, or has little loss, is the plasmon at 4.84 eV. By axis, the lowest plasmons are: 0.68 eV along a, 4.84 eV (a zero at 0.75 eV is too damped) along b and 4.87 eV (a zero at 0.74 eV is too damped) along c.", "Up to 8 eV, the mean ε₂ of the transitions between bands has local peaks of 14 at 1.0 eV, 12 at 2.2 eV and 3.2 at 5.8 eV. For light polarised along b, the ε₂ of the transitions between bands is already over 1 at 0.3 eV, the lowest energy that is looked at, so no onset is given. It is over 1 at the plasmon, so no clear window, in which it would stay under 1, opens there.", "Between 0.5 and 5 eV, a small sphere of it in water absorbs with its most prominent peak at 4.68 eV, where its cross-section for each volume is 75 μm² per μm³ and ε is −1.1 + 3.0i for the polarisation that absorbs most. The sphere's plasmon needs ε₁ near −3.5 and a small ε₂.", "From 4.49 eV to 4.87 eV, ε₁ is negative for one polarisation and positive for another, and that is the widest of several such stretches. But to count as hyperbolic it has to be larger in size than ε₂ in both, and no such range is 0.05 eV wide. Within that stretch it comes nearest at 4.68 eV, where ε is 1.1 + 1.8i along a, −0.67 + 2.9i along b and −1.1 + 3.0i along c.", "The remaining notes are on the crystal's structure and ground state.", "Learned potentials relaxed some other structures of this formula and put them higher, and DFT didn't calculate them, so one may still be lower.", "By the formula's charges, there are holes on its Ag or its anions, which r²SCAN may spread too far. So the real crystal may have moments or a gap, as most other salts with such holes do in our calculations."]}, "run_times": {"this_property": ["r²SCAN single point with independent-particle optics (19 atoms, 245 k-points, 180 bands, k·p interpolation between the k-points): 75 s on 16 vCPUs (AMD EPYC)."]}}